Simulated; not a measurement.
{"formula": "K3LaAc2S6", "space_group": "C2/m", "property": "refractive index and optical absorption", "method": {"name": "r²SCAN+rVV10 by independent particles, moved to HSE06's gap, without excitons, local fields, phonons or spin–orbit coupling", "program": "dft", "known_error": "In our tests on 54 crystals with direct gaps over 1.2 eV, it missed the refractive index measured below the gap by 3% on average, while Abbe numbers were about a quarter too high, and absorption near the edge was often only half the measured."}, "notes": ["r²SCAN+rVV10 misplaces the f levels of La, so the transitions from or to them are unreliable.", "The onsets share the error of HSE06's gap. In our tests on 150 semiconductors to which it gave 1 to 4 eV, HSE06 missed the measured gap by 0.3 eV on average, and was up to about 1 eV too narrow in ionic ones.", "Coordinates of k are in the reciprocal axes of the conventional cell.", "The remaining notes are on the crystal's structure and ground state.", "The gap in r²SCAN+rVV10 is typically 20 to 30% too narrow, by our tests."], "structure": {"cell": {"a": 19.249, "b": 4.363, "c": 8.856, "beta": 104.42}, "sites": [["K", "2a", 0, 0, 0], ["K", "4i", 0.3336, 0, 0.6663], ["La", "2c", 0, 0, 0.5], ["Ac", "4i", 0.3344, 0, 0.1691], ["S", "4i", 0.1565, 0, 0.5964], ["S", "4i", 0.1733, 0, 0.0664], ["S", "4i", 0.4941, 0, 0.276]], "relaxed_in": "r²SCAN+rVV10", "starting_structure": "a calculated one from the Alexandria database"}, "values": {"refractive_index_at_long_wavelengths": 2.09, "electronic_permittivity": 4.38, "refractive_index_at_589_nm": 2.18, "refractive_index_at_589_nm_by_polarisation": {"at 35° from c": 2.1, "along b": 2.22, "at 49° from a": 2.22}, "birefringence_at_long_wavelengths": 0.102, "birefringence_at_589_nm": 0.124, "abbe_number": 16, "onset_of_direct_absorption_at_1_per_μm_eV": 3.82, "onset_above_band_gap_eV": 0.16, "onset_of_direct_absorption_at_10_per_μm_eV": 3.95, "direct_absorption_at_589_nm_per_μm": 0, "efficiency_of_an_ideal_solar_cell_0.5_μm_thick_by_direct_absorption_percent": 0.2}, "ground_state": {"method": "r²SCAN+rVV10", "program": "dft", "energy_above_hull_meV_per_atom": 3, "magnetic_order": "none"}, "notes_on_the_results": {"notes": ["Every transition is moved up by 0.58 eV, which makes the least direct gap 3.77 eV, as in HSE06. The band gap in HSE06 is 3.66 eV, and without phonons nothing is absorbed between the two.", "The transition across r²SCAN+rVV10's least direct gap, at a point near k = (0.81, 0, −0.03), is weak: its Kane energy 2|p|²/m is 0.04 eV, as a mean over polarisations. That is summed over the 2 transitions within about 0.03 eV of the lowest. The first transition at that point whose mean Kane energy is 1 eV or more lies 0.11 eV higher.", "The polarisations' onsets lie close together: their spread, from where one reaches 1 per μm to where all do, is 0.06 eV.", "Up to 11 eV, the mean ε₂, smoothed by 0.1 eV, has peaks of 4.1 at 4.7 eV, 4.5 at 5.2 eV and 7.2 at 7.3 eV.", "Spin–orbit coupling, which is left out, narrows the band gap by 0.07 eV, but hardly changes the least direct one."]}, "run_times": {"this_property": ["HSE06 single point with band energies (12 atoms, 15 k-points, bands at 7 k-points): 13 s on 16 vCPUs (AMD EPYC).", "r²SCAN+rVV10 single point with independent-particle optics, 2 runs (12 atoms, 60 k-points): 74 s (1 k-point for the optics, 63 empty bands) and 30 min (100 empty bands, k·p interpolation between the k-points) on 4 vCPUs (Intel Xeon).", "Together these used 2.1 vCPU-hours."]}}